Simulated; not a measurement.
{"formula": "ZrSiS", "space_group": "P4/nmm", "property": "sound speeds, the Debye temperature, and rough estimates of the thermal conductivity", "method": {"name": "Christoffel's equation for sound, starting from the crystal as relaxed in PBE+D3", "program": "dft", "run_in": "PBE+D3", "by_quantity": ["Debye temperature, longitudinal speed of sound, transverse speed of sound: PBE+D3, from the elastic constants"], "in_general": "The elastic constants, from strained cells in the ground state's own method, give the speeds and the Debye temperature. Cahill's model gives the conductivity of a glass, and Slack's formula a rough one for the crystal, with no scattering calculated and the anharmonicity guessed from Poisson's ratio. In our test on 51 measured crystals, with r²SCAN's elastic constants, Slack's was typically off by a factor of 2.6, either way. The ground state's own program gives the stresses. Our own scripts fit the elastic constants to them, and apply the published formulas."}, "structure": {"origin_choice": 2, "cell": {"a": 3.514, "c": 8.039}, "sites": [["Zr", "2c", 0.25, 0.25, 0.27], ["Si", "2a", 0.75, 0.25, 0], ["S", "2c", 0.25, 0.25, 0.6208]], "relaxed_in": "PBE+D3", "starting_structure": "a measured one from the Crystallography Open Database"}, "values": {"longitudinal_sound_speed_of_a_polycrystal_in_km/s": 7.32, "shear_sound_speed_of_a_polycrystal_in_km/s": 4.41, "Debye_mean_of_the_sound_speeds_in_km/s": 4.86, "highest_sound_speed_in_any_direction_in_km/s": 7.94, "lowest_sound_speed_in_any_direction_in_km/s": 4.08, "acoustic_impedance_of_a_polycrystal_in_MRayl": 37.0, "Debye_temperature_from_the_elastic_constants_in_K": 567, "least_lattice_thermal_conductivity_at_300_K_by_Cahill's_model_in_W/(m_K)": 1.13, "lattice_thermal_conductivity_at_300_K_by_Slack's_formula_in_W/(m_K)": null}, "notes_on_the_results": {"notes": ["Sound, from the elastic constants by the DFT code's PBE+D3: in a polycrystal 7.32 km/s lengthwise and 4.41 in shear, from a bulk modulus of 140 GPa, a shear modulus of 98.6 GPa and a density of 5.06 g/cm³. Its acoustic impedance is 37.0 MRayl.", "The three waves' speeds in km/s are 7.35, 5.28 and 4.25 along a; 6.71, 4.25 and 4.25 along c. Over all directions they range from 4.08 to 7.94.", "Debye temperature: 567 K, from a mean speed of 4.86 km/s, which is over the single crystal's directions and weights the slowest waves most.", "Cahill's model gives 1.13 W/(m K) at 300 K for the conductivity that its lattice would have as a glass, which is roughly the least that it could have.", "In PBE+D3 it is a metal, whose electrons carry and scatter heat, so Slack's estimate is left out."]}, "run_times": {"this_calculation": ["PBE+D3 relaxation in a fixed cell for the elastic constants, 4 runs (6 atoms, 3,249 k-points): from 12 s (3 steps) to 31 s (5 steps) on 16 vCPUs (AMD EPYC), summing to 80 s."]}}